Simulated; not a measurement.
{"formula": "Ba5Ir2O10", "space_group": "C222_1", "property": "band gap and magnetic moments under pressure", "method": {"name": "r²SCAN, from cells of slightly less and more volume with the shape and atoms relaxed, at 0 K", "program": "dft", "known_error": "In our tests of r²SCAN on nine mostly stiff crystals without moments, the gap's dE/d ln V was on average 1.0 eV from the measured one and its dE/dP 7 meV per GPa, though a soft crystal's error per GPa can be many times that, and those tests say nothing of a magnet's slopes."}, "notes": ["The slopes leave out spin–orbit coupling, which can change them.", "The remaining notes are on the crystal's structure and ground state.", "The magnetic orders were compared without spin–orbit coupling, which is strong on Ir, and can change which is lowest.", "r²SCAN can choose the wrong magnetic order, or give one to a crystal that really has none."], "caution": "Some of these results are doubtful; see the notes after them.", "structure": {"cell": {"a": 6.002, "b": 10.365, "c": 17.827}, "sites": [["Ba", "4b", 0, 0.1655, 0.25], ["Ba", "8c", 0.0071, 0.4991, 0.3674], ["Ba", "8c", 0.0231, 0.1629, 0.0155], ["Ir", "8c", 0.0072, 0.1673, 0.6782], ["O", "4a", 0.3689, 0, 0], ["O", "4b", 0, 0.6789, 0.25], ["O", "8c", 0.0203, 0.0118, 0.6192], ["O", "8c", 0.2165, 0.2431, 0.8838], ["O", "8c", 0.2345, 0.0959, 0.7508], ["O", "8c", 0.2416, 0.2392, 0.616]], "relaxed_in": "r²SCAN", "starting_structure": "a guess, made by putting other elements into another crystal's structure, and relaxing or resizing it with learned potentials"}, "values": {"gap_slope_with_pressure_meV_per_GPa": null, "gap_slope_with_log_volume_eV": null, "least_direct_gap_slope_with_log_volume_eV": null, "log_moment_slope_with_log_volume": null, "hydrostatic_bulk_modulus_GPa": null}, "ground_state": {"method": "r²SCAN", "program": "dft", "energy_above_hull_meV_per_atom": 0, "band_gap_eV": 0.29, "band_gap_with_spin_orbit_eV": 0.27, "magnetic_order": "antiferromagnetic"}, "notes_on_the_results": {"notes": ["Under pressure the cell's shape doesn't follow smoothly, so the numbers that follow may be far off, and don't count as results. With 1% less and more volume (steps of 0.01 in ln V), and the shape and atoms relaxed, in the same magnetic order, the pressure changes by +1.01 and −0.03 GPa, which is a bulk modulus of 51.8 GPa. Each 1% of volume changes a by 0.08%, b by 0.46% and c by 0.46%. The r²SCAN gap changes by +19 meV when squeezed and by −73 meV when stretched. Those make no single slope. The squeezed side alone gives a dE/d ln V of −1.90 eV and the stretched side −7.32, and neither counts as a result. The least direct gap changes by +14 meV when squeezed and by −84 meV when stretched. Those make no single slope. The squeezed side alone gives a dE/d ln V of −1.44 eV and the stretched side −8.41, and neither counts as a result. The integral of the spin density's size, which is 0.16 μB per atom, changes by −5.21% when squeezed and by +37.62% when stretched. Those make no single slope, as where the spin state changes. The squeezed side alone gives a d ln m/d ln V of 5.21 and the stretched side 37.62, and neither counts as a result.", "Its elastic constants didn't settle whether the structure is mechanically stable, and these results are for it with its symmetry kept.", "The remaining notes are on the crystal's structure and ground state.", "The crystal's relaxation began in space group Cmc2_1 with 34 atoms in the primitive cell, and didn't keep that symmetry.", "The ground state's band edges weren't searched for again with spin–orbit coupling, so its gap with that may be too wide.", "Without a U, the gap in r²SCAN of a compound with moments on an open d shell can be several times too narrow.", "By the formula's charges, its Ir has four 5d electrons, and in an octahedron spin–orbit coupling usually leaves such an ion with no moment (J = 0). So the real crystal may well have no moments on Ir, and no order of them. In our tests K₂OsBr₆ and Ba₂YIrO₆ kept their moments even with the coupling, though both are really non-magnetic (Warzanowski et al., doi:10.1103/PhysRevB.108.125120, 2023; and Hammerath et al., arXiv:1707.06027, 2017)."]}, "run_times": {"this_property": ["r²SCAN relaxation in a fixed cell, 9 runs (68 atoms, 40 k-points, spin-polarised): from 2.1 min (1 step) to 14 min (15 steps) on 16 vCPUs (AMD EPYC), summing to 74 min.", "r²SCAN single point with band energies, 3 runs (68 atoms, 40 k-points, spin-polarised): from 4.9 min (bands at 60 k-points) to 7.5 min (bands at 91 k-points) on 16 vCPUs (AMD EPYC), summing to 18 min.", "Together these used 24 vCPU-hours."]}}